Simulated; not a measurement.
{"series": "The residual resistivity of amorphous Ru–Al–N with Ru:Al about 2:3", "what_changes": "the share of N", "about": "These values are gathered from the members' own records, and the series may have further members that aren't given here. A pair of members is compared in the methods that have both. The methods disagree on it if two put it in opposite orders, each by more than any stated margin, and it's otherwise too close to tell if one is within that margin. Signs are counted likewise. A percentage is null where the mean size is within the margin. Agreement between methods doesn't show that they're right.", "quantities": [{"quantity": "the residual resistivity, in µΩ·cm", "methods_and_checks": ["The Kubo–Greenwood formula on plane-wave DFT in VASP, with our own extrapolation from an added scattering rate η to none, in three glasses of about 140 atoms that a learned potential quenched, with their atoms at rest after relaxations by a learned potential and then PBEsol. The cells' scatter leaves a value unsure by several per cent or more, in all the methods alike, so close members' order is unsure. We haven't tested the size of the glass's cell, or the speed of its quench. This method missed its lab check on glasses. r²SCAN (or PBEsol, for one with moments) was off by a factor of 1.5 on average, where our limit for passing is 1.35, against the measured resistivities of 14 amorphous alloys of transition metals with Si, Al or N. It was too low for 12 of them, and sevenfold too low for the richest in Si. It also put two of Ti with Si in the wrong order, among three pairs that differ only in composition. All were of two elements, only one had N, and none had Cu, Ru, Rh, Ir, B, C, O or two transition metals."], "members": [{"member": "10.0 at.% N", "note": "Above about 300 µΩ·cm, localisation and the functionals' too small gaps matter, so the true value may be far higher.", "r²SCAN": 347.0, "PBEsol": 319.0, "LDA": 316.0}, {"member": "25.0 at.% N", "note": "Above about 300 µΩ·cm, localisation and the functionals' too small gaps matter, so the true value may be far higher. Its elements have begun to part, on the scale of the whole cell, so the value may depend on the cell's size. A relaxation stopped early, with forces of up to 0.09 eV/Å and pressures of up to 0.0 GPa.", "r²SCAN": 463.0, "PBEsol": 421.0, "LDA": 418.0}], "agreement": {"margin": 10.0, "all methods": {"on_each_member's_sign": {"agree": 2, "disagree": 0}, "on_each_pair's_order": {"agree": 1, "disagree": 0}}, "PBEsol against r²SCAN": {"on_each_member's_sign": {"agree": 2, "disagree": 0}, "on_each_pair's_order": {"agree": 1, "disagree": 0}, "mean_difference": -35.0, "mean_absolute_difference_as_percent_of_the_mean_size": 8.6, "mean_absolute_difference_in_changes_between_members_as_percent_of_their_mean_size": 12.1}, "LDA against r²SCAN": {"on_each_member's_sign": {"agree": 2, "disagree": 0}, "on_each_pair's_order": {"agree": 1, "disagree": 0}, "mean_difference": -38.0, "mean_absolute_difference_as_percent_of_the_mean_size": 9.4, "mean_absolute_difference_in_changes_between_members_as_percent_of_their_mean_size": 12.1}}}]}